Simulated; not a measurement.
{"formula": "Sr3Rh3Sn", "space_group": "Cmcm", "property": "orbital make-up of the electronic states", "method": {"name": "r²SCAN, with Löwdin's projections of the states", "program": "our DFT code", "known_error": "In our tests on 61 crystals, our DFT code and VASP agreed within 0.05 eV on a centre and 1 point on a share nine times in ten, but another choice of orbitals often changes a share by 10 to 60% of itself, and typically moves a centre by 0.1 eV, or by 0.3 for an early metal's d and 0.7 for a metal's p."}, "notes": ["Our DFT code projects the states on free atoms' orbitals, made orthogonal by Löwdin's method, and our own script averages over energy, so counts and shares are approximate.", "A shell's centre is the mean energy of the middle 80% of its filled states, over all its element's atoms, and its marks are the means around their 10% and 90% points. Its count includes its share of the bonds, so a formally empty shell has one too.", "Energies are from the Fermi level, and states are counted down to −12 eV, or −17 for Sn 5s and Sn 5p. A shell may have gaps between its marks, so its centre is a mean and needn't be a level. Weight in a distant band can pull a mark far out, and the centre too.", "Densities of states are of both spins, and are converged to about 5%, except beside narrow peaks and in dips. Those at the Fermi level are averaged over about 0.1 eV, so beside a steep edge they take in its tail.", "The rest of the states lies in shells that aren't named, such as most elements' outer s, or in no orbital, as between the atoms. Most metals' empty p shells aren't projected on, so their neighbours' counts and shares take in part of that weight.", "The empty d shell of Sr is projected on for the shares, and not for the counts.", "The d shell of Sr is wide enough to take in part of the neighbours' states, so its weight at the Fermi level can be too high.", "These states are calculated without spin–orbit coupling, which would split Sn 5p."], "structure": {"cell": {"a": 4.41, "b": 11.255, "c": 14.097}, "sites": [["Sr", "4c", 0, -0.0003, 0.25], ["Sr", "8f", 0, 0.2826, 0.1091], ["Rh", "4c", 0, 0.6881, 0.25], ["Rh", "8f", 0, 0.4314, 0.5902], ["Sn", "4a", 0, 0, 0]], "relaxed_in": "r²SCAN", "starting_structure": "a calculated one from the Alexandria database"}, "values": {"filled_shells": {"Rh 4d": {"electrons_per_atom": 8.7, "centre_eV": -1.93, "lower_mark_eV": -3.2, "upper_mark_eV": -0.7}, "Sn 5s": {"electrons_per_atom": 1.5, "centre_eV": -7.8, "lower_mark_eV": -8.3, "upper_mark_eV": -3.7}, "Sn 5p": {"electrons_per_atom": 3.0, "centre_eV": -2.82, "lower_mark_eV": -4.2, "upper_mark_eV": -0.7}}, "states_at_the_fermi_level_per_eV_per_atom": 0.55, "mean_states_per_eV_per_atom_in_ranges_from_the_fermi_level": {"−1.5 to 0 eV": 0.95, "−0.3 to 0 eV": 0.6, "0 to 0.3 eV": 0.5, "0 to 1.5 eV": 0.59}, "shares_at_the_fermi_level_percent": {"Rh 4d": 52, "Sr 4d": 23, "Sn 5p": 12, "Sn 5s": 1, "the rest": 12}, "states_at_the_fermi_level_per_eV_per_atom_of_its_element": {"Sr 4d": 0.3, "Rh 4d": 0.67, "Sn 5s": 0.055, "Sn 5p": 0.45}}, "ground_state": {"method": "r²SCAN", "program": "our DFT code", "energy_above_hull_meV_per_atom": 16, "magnetic_order": "none"}, "notes_on_the_results": {"notes": ["Within 1.5 eV of the Fermi level the density of states, per eV and atom and averaged over about 0.1 eV, is highest (1.44) at the lower end of that range. Within 1.5 eV of the Fermi level it is lowest (0.46) at +0.55 eV."]}, "run_times": {"this_property": ["Our DFT code, r²SCAN single point with density of states, 2 runs (14 atoms, 243 k-points, 1,280-point k-mesh for the density of states): 59 to 64 s each on 16 vCPUs (AMD EPYC).", "Of these, the runs added for the analysis of the shells (methods run: r²SCAN) used 17 vCPU-minutes.", "Of these, the runs added for the analysis of the Fermi level (methods run: r²SCAN) used 16 vCPU-minutes.", "A calculation may also rest on runs that weren't added for it."]}}